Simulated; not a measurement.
{"formula": "C7H5Cl2NS", "space_group": "P2_1/c", "property": "electric field gradients and quadrupole couplings", "method": {"name": "r²SCAN+rVV10", "program": "dft", "known_error": "In our tests on 74 crystals, 83 quadrupole couplings of various elements lay typically 10% from the measured ones, and within 25% four times in five, though small ones can be far off."}, "notes": ["The gradients are for atoms at rest. Vzz is the tensor's principal value of largest size. A coupling is the size of eQVzz/h, for the isotope's tabulated quadrupole moment Q (Stone, IAEA, INDC(NDS)-0833, 2021). A site's number counts its element's sites in the structure's order.", "Our tests had no ²H, and no ¹⁴N in a molecule. Where water or a CH₃, NH₃ or NH₄ group turns, a measured coupling is an average, and can be far smaller.", "The remaining notes are on the crystal's structure and ground state.", "In a crystal of molecules, the gap in r²SCAN+rVV10 was typically 35 to 45% narrower than by G₀W₀ in our tests."], "caution": "Some of these results are doubtful; see the notes after them.", "values": {"sites": {"C1": {"Vzz_1e21_V_per_m2": 2.49, "asymmetry": 0.35}, "C2": {"Vzz_1e21_V_per_m2": -3.06, "asymmetry": 0.92}, "C3": {"Vzz_1e21_V_per_m2": 2.99, "asymmetry": 0.02}, "C4": {"Vzz_1e21_V_per_m2": -1.78, "asymmetry": 0.71}, "C5": {"Vzz_1e21_V_per_m2": 2.56, "asymmetry": 0.35}, "C6": {"Vzz_1e21_V_per_m2": -3.11, "asymmetry": 0.84}, "C7": {"Vzz_1e21_V_per_m2": 4.05, "asymmetry": 0.7}, "H1": {"Vzz_1e21_V_per_m2": 2.87, "asymmetry": 0.06, "isotope": "2H", "quadrupole_coupling_size_MHz": 0.198, "highest_NQR_line_MHz": 0.151}, "H2": {"Vzz_1e21_V_per_m2": 2.88, "asymmetry": 0.07, "isotope": "2H", "quadrupole_coupling_size_MHz": 0.199, "highest_NQR_line_MHz": 0.153}, "H3": {"Vzz_1e21_V_per_m2": 2.58, "asymmetry": 0.05, "isotope": "2H", "quadrupole_coupling_size_MHz": 0.178, "highest_NQR_line_MHz": 0.136}, "H4": {"Vzz_1e21_V_per_m2": 2.89, "asymmetry": 0.19, "isotope": "2H", "quadrupole_coupling_size_MHz": 0.2, "highest_NQR_line_MHz": 0.159}, "H5": {"Vzz_1e21_V_per_m2": 2.83, "asymmetry": 0.07, "isotope": "2H", "quadrupole_coupling_size_MHz": 0.195, "highest_NQR_line_MHz": 0.15}, "N": {"Vzz_1e21_V_per_m2": -6.41, "asymmetry": 0.44, "isotope": "14N", "quadrupole_coupling_size_MHz": 3.17, "highest_NQR_line_MHz": 2.73}, "S": {"Vzz_1e21_V_per_m2": -18.6, "asymmetry": 0.7, "isotope": "33S", "quadrupole_coupling_size_MHz": 31.3, "highest_NQR_line_MHz": 16.9}, "Cl1": {"Vzz_1e21_V_per_m2": 36.3, "asymmetry": 0.11, "Vzz_axis": "towards a neighbouring C", "isotope": "35Cl", "quadrupole_coupling_size_MHz": 71.8, "highest_NQR_line_MHz": 36.0}, "Cl2": {"Vzz_1e21_V_per_m2": 35.8, "asymmetry": 0.14, "Vzz_axis": "towards a neighbouring C", "isotope": "35Cl", "quadrupole_coupling_size_MHz": 70.7, "highest_NQR_line_MHz": 35.5}}}, "structure": {"cell": {"a": 7.416, "b": 15.575, "c": 7.862, "beta": 115.65}, "sites": [["C", "4e", 0.0066, 0.0437, 0.2834], ["C", "4e", 0.0473, 0.0397, 0.7809], ["C", "4e", 0.0979, 0.6125, 0.3277], ["C", "4e", 0.2103, 0.0559, 0.9549], ["C", "4e", 0.2539, 0.5987, 0.5045], ["C", "4e", 0.3086, 0.5151, 0.5654], ["C", "4e", 0.3134, 0.1975, 0.9144], ["H", "4e", 0.0546, 0.6773, 0.2765], ["H", "4e", 0.1324, 0.0545, 0.4188], ["H", "4e", 0.29, 0.1744, 0.7753], ["H", "4e", 0.3147, 0.1541, 0.159], ["H", "4e", 0.3328, 0.6517, 0.5954], ["N", "4e", 0.2764, 0.1395, 0.0197], ["S", "4e", 0.3953, 0.2037, 0.4795], ["Cl", "4e", 0.0988, 0.6232, 0.8547], ["Cl", "4e", 0.4965, 0.5036, 0.2157]], "relaxed_in": "r²SCAN+rVV10", "starting_structure": "a measured one from the Crystallography Open Database"}, "ground_state": {"method": "r²SCAN+rVV10", "program": "dft", "energy_above_hull_meV_per_atom": 305, "magnetic_order": "none"}, "notes_on_the_results": {"notes": ["By Löwdin's projections, Cl1's p orbital along the axis of Vzz holds 1.26 electrons, and the two across it 1.93 each on average; Cl2's p orbital along the axis of Vzz holds 1.26 electrons, and the two across it 1.93 each on average. These counts move charge from anions to cations, so they compare only between sites with like neighbours, and to about 0.03 electron. In our tests such counts followed large changes of a gradient, but not always those of about 10%.", "Where the asymmetry is near 1, Vzz's sign and axis say little.", "The remaining notes are on the crystal's structure and ground state.", "Its volume ends 6% smaller than in the measured structure from which it began. The calculation leaves out thermal and zero-point expansion."]}, "run_times": {"this_property": ["r²SCAN+rVV10 single point with electric field gradients (64 atoms, 60 k-points): 50 s on 16 vCPUs (Intel Xeon).", "r²SCAN+rVV10 single point (64 atoms, 60 k-points): 58 s on 16 vCPUs (Intel Xeon).", "Together these used 29 vCPU-minutes."]}}